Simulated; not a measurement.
{"material": "an amorphous solid of 10.0% Ga, 30.0% Ge, 60.0% Se by atoms", "nominal_atomic_percent": {"Ga": 10.0, "Ge": 30.0, "Se": 60.0}, "how_its_cells_were_made": "A learned potential (a NEP) cooled 6 melts of about 100 atoms (starting temperature 1200 K) at 0.7 K/ps, under 0.3 GPa, and another, PET-MAD, annealed them. VASP, in r²SCAN+rVV10 without spin, then relaxed each glass's atoms and volume at 0 K. The melts were cooled under a load, which was chosen to bring six trial glasses near their measured densities. So fast a quench leaves more disorder than a real glass has, and the composition may really crystallise or unmix.", "cell": "Number 2 of 6. One cell's values scatter about the glass's.", "atoms_in_the_cell": {"Ga": 10, "Ge": 30, "Se": 60}, "structure": {"method": "A learned potential's quench, last relaxed in r²SCAN+rVV10 by our DFT code.", "cubic_cell_side_angstrom": 14.045, "positions_angstrom": {"Ga": [[4.84, 10.24, 0.33], [13.12, 10.51, 11.71], [9.95, 11.08, 12.99], [2.26, 4.91, 10.46], [13.61, 3.07, 11.21], [9.28, 12.19, 9.13], [0.2, 8.87, 6.32], [12.53, 4.8, 0.62], [6.24, 0.47, 4.47], [0.72, 11.58, 1.1]], "Ge": [[6.55, 1.07, 9.49], [4.16, 3.4, 2.53], [7.57, 8.99, 0.65], [10.31, 9.34, 5.98], [0.13, 3.1, 3.44], [8.25, 4.47, 9.53], [4.75, 6.5, 1.71], [4.02, 10.7, 6.92], [1.6, 9.02, 9.78], [5.05, 6.11, 9.84], [11.9, 9.17, 8.98], [7.47, 6.79, 6.86], [0.3, 14.01, 8.19], [10.64, 1.28, 8.36], [6.92, 11.61, 11.63], [2.68, 9.14, 3.33], [7.94, 12.07, 5.73], [10.71, 14.04, 4.83], [2.07, 0.46, 2.46], [2.82, 11.62, 11.89], [4.18, 6.57, 6.1], [12.93, 9.52, 3.62], [8.09, 12.55, 2.02], [10.21, 3.61, 12.82], [7.63, 4.95, 0.64], [0.3, 7.18, 11.94], [8.51, 1.92, 1.79], [13.81, 1.64, 6.19], [3.78, 0.3, 6.97], [2.94, 1.21, 10.65]], "Se": [[3.44, 6.77, 11.45], [11.14, 12.92, 7.83], [2.46, 11.39, 2.78], [1.95, 2.93, 11.99], [0.37, 6.04, 0.09], [10.34, 0.59, 2.28], [12.35, 2.63, 13.31], [8.23, 12.7, 13.56], [10.36, 5.69, 13.88], [0.73, 7.87, 3.93], [0.65, 13.89, 0.62], [5.15, 1.52, 11.4], [6.42, 10.48, 2.12], [3.77, 10.38, 10.18], [4.53, 8.94, 4.77], [2.25, 1.69, 8.35], [8.13, 3.94, 2.86], [8.08, 8.39, 5.32], [7.06, 7.09, 2.15], [1.21, 10.23, 13.05], [3.81, 4.45, 8.69], [13.38, 10.92, 5.47], [12.66, 10.58, 1.58], [13.84, 0.71, 3.88], [13.87, 10.86, 9.42], [12.11, 8.3, 11.55], [5.74, 7.83, 8.29], [6.9, 5.43, 11.19], [11.46, 2.27, 6.14], [9.07, 10.38, 10.82], [9.33, 5.98, 8.06], [2.42, 12.57, 6.25], [12.84, 1.23, 9.84], [5.79, 12.18, 4.75], [11.95, 12.29, 12.69], [1.76, 2.92, 1.68], [13.02, 7.4, 7.67], [3.32, 8.35, 1.02], [7.08, 2.94, 8.12], [6.25, 5.28, 5.6], [8.34, 0.44, 5.82], [2.33, 8.88, 7.4], [9.86, 9.22, 0.51], [4.79, 4.61, 0.31], [1.5, 13.43, 11.11], [8.39, 0.01, 10.49], [10.25, 3.58, 10.46], [0.94, 3.7, 5.56], [5.46, 13.38, 8.32], [8.32, 2.29, 13.44], [12.21, 4.23, 2.91], [4.55, 1.89, 5.4], [9.64, 11.22, 4.36], [13.9, 5.24, 10.18], [11.21, 8.03, 4.0], [3.48, 5.65, 3.51], [6.23, 9.09, 12.71], [6.44, 0.61, 2.03], [7.78, 10.93, 7.77], [4.26, 12.39, 13.57]]}}, "density": {"method": "The volume that VASP's r²SCAN+rVV10 gave after the learned potential's quench.", "known_error": "It was about 4% under the measured density in 32 chalcogenide glasses and films.", "g_per_cm3": 4.56}, "thermal_conductivity": {"method": "Calculated by the harmonic theory of Allen and Feldman, in r²SCAN+rVV10 without spin, by our plane-wave PAW DFT code. That relaxed the cell's atoms again at its volume, to 0.003 eV/Å, and found its force constants by perturbation theory, at 420 eV and Γ. They were interpolated to 4×4×4 wavevectors, with the long-ranged forces of the Born charges. A mode's diffusivity sums its couplings to the others by the heat flux, and we gave that sum's delta function a Gaussian's standard deviation of 0.41 meV, which is four spacings of the lower half of the modes. The modes have Bose–Einstein statistics, and the structure is frozen at every temperature. Anharmonicity, the long free paths of sound waves, any electrons' heat and a film's interfaces are left out.", "known_error": "It usually reads low, and it failed its check on changes. For about 35 chalcogenide glasses and films at room temperature, it gave a median of about 0.75 of the measured value, and 0.6 to 1.15 for eight in ten. Most bulk selenides read about 0.7, as did Ge₂Sb₂Te₅, the best-measured film, while one laboratory's films and two Te-rich glasses mostly read high. It followed the changes among bulk Ge–Ga–Se glasses, but among like tellurides it did worse than assuming none. Other temperatures are unchecked, and many such glasses soften or crystallise below 600 K.", "at_300_k_w_per_m_k": 0.199, "along_x_y_and_z_at_300_k_w_per_m_k": [0.197, 0.188, 0.212], "by_temperature_w_per_m_k": {"100 K": 0.174, "150 K": 0.188, "200 K": 0.194, "250 K": 0.197, "300 K": 0.199, "400 K": 0.201, "500 K": 0.201, "600 K": 0.202}}, "dielectric_response": {"method": "Perturbation theory in r²SCAN+rVV10 by our DFT code, on one shifted k-point, with the ions' part from the harmonic modes at Γ. One soft mode can dominate that part in a cell.", "known_error": "These weren't checked against measurements, and defect levels in a quenched cell's gap can inflate them. In 99 chalcogenide cells the electronic constant was a median 6% above that of a method in VASP, and the static one 9%.", "electronic_dielectric_constant": 7.83, "static_dielectric_constant": 15.3, "mean_born_charges_e": {"Ga": 2.5, "Ge": 2.49, "Se": -1.66}}, "run_times": ["r²SCAN+rVV10 relaxation, perturbation theory with a field and Allen–Feldman sums in our DFT code (100 atoms): 3,218 s on 16 vCPUs (AMD EPYC)."]}